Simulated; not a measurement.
{"formula": "CsMgScI6", "space_group": "P312", "property": "spin–orbit splittings at the band edges", "method": {"name": "r²SCAN with spin–orbit coupling", "program": "dft", "known_error": "In our tests on 11 semiconductors with no atom heavier than tellurium, r²SCAN's split-off energies were typically 5% under the measured ones (in Carrier and Wei, arXiv:cond-mat/0403409), while its gaps are usually too narrow, and its spin splittings have had only one test against measurement (Sakano et al., arXiv:1205.3005)."}, "notes": ["The bands, and so the gap, were made self-consistent with spin–orbit coupling, with no atom moved.", "The remaining notes are on the crystal's structure and ground state.", "The gap of a halide in r²SCAN+rVV10 is typically 25 to 35% too narrow, by our tests.", "With spin–orbit coupling a gap in r²SCAN+rVV10 is usually too narrow, so it needn't be nearer the real one than the gap without."], "structure": {"cell": {"a": 7.42, "c": 8.654}, "sites": [["Cs", "1a", 0, 0, 0], ["Mg", "1d", "1/3", "2/3", 0.5], ["Sc", "1f", "2/3", "1/3", 0.5], ["I", "6l", 0.3633, 0.0025, 0.3075]], "relaxed_in": "r²SCAN+rVV10", "starting_structure": "a calculated one from the Alexandria database"}, "values": {"r²SCAN_gap_without_the_coupling_eV": 2.74, "r²SCAN_gap_with_the_coupling_eV": 2.41, "valence_top_at": "Γ", "conduction_bottom_at": "Γ", "valence_spin_splitting_meV": 0, "valence_spin_splitting_coefficient_α_eV_Å": "under 0.05", "conduction_spin_splitting_meV": 0, "conduction_spin_splitting_coefficient_α_eV_Å": "under 0.05"}, "ground_state": {"method": "r²SCAN+rVV10", "program": "dft", "energy_above_hull_meV_per_atom": 59, "magnetic_order": "none"}, "notes_on_the_results": {"notes": ["Without the coupling, the conduction edge at Γ has three levels within 228 meV. With it, the second pair of levels there lies 218 meV higher than the first, and the third 243 meV higher. The closest fit to one threefold level has a split-off energy of 40 meV. That doesn't count as a value, since unrelated levels can fit so small an energy by chance.", "Without the coupling, the valence edge isn't a threefold level that lies clear of the other bands, so it gets no split-off energy.", "Spins at the valence edge: the band's two branches lie within 1 meV of each other. Near Γ they have no splitting that is linear in k, or one with a coefficient under 0.05 eV Å. The fit gives about 0.027, which is too small to be resolved here.", "Spins at the conduction edge: the band's two branches lie within 1 meV of each other. Near Γ they have no splitting that is linear in k, or one with a coefficient under 0.05 eV Å. The fit gives about 0.014, which is too small to be resolved here."]}, "run_times": {"this_property": ["r²SCAN single point, 2 runs (9 atoms): 9 s (3×3×3 k-mesh) and 24 s (5×5×5 k-mesh) on 4 vCPUs (Intel Xeon).", "r²SCAN single point with band energies, 2 runs (9 atoms, 3×3×3 k-mesh): 17 s (bands at 7 k-points) and 33 s (bands at 38 k-points) on 4 vCPUs (Intel Xeon).", "r²SCAN+SOC single point with band energies (9 atoms, 3×3×3 k-mesh, with a search for the band edges over many further k-points): 74 s on 16 vCPUs (Intel Xeon).", "Together these used 25 vCPU-minutes."]}}